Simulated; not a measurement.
{"formula": "Na4Sn3S8", "space_group": "C2/c", "property": "Bader charges", "method": {"name": "r²SCAN, with Bader's analysis of the density", "program": "our DFT code", "known_error": "In our tests on over 100 crystals, our DFT code's and VASP's mean charges of an element differed by 0.01 e in the median, and by about 0.3 e at most, in perchlorates, where our DFT code's match a calculation with all the electrons."}, "notes": ["Sites are numbered by element in the order of the structure's list, and are given only where an element's atoms differ by 0.05 e or more.", "A Bader charge is not an oxidation state: in a salt it's usually smaller, and in an alloy it also counts how the atoms share the space.", "Our own script averages the atoms' charges, and gives any maximum of the density on a bond between two like atoms of a non-metal or metalloid to those atoms.", "The values leave out spin–orbit coupling.", "The remaining notes are on the crystal's structure and ground state.", "The gap in r²SCAN is typically 20 to 30% too narrow, by our tests."], "values": {"mean_charges_e": {"Na": 0.87, "Sn": 1.64, "S": -1.05}, "charges_of_unlike_sites_e": {"S1": -1.01, "S2": -1.03, "S3": -1.15, "S4": -1.02}, "mean_basin_volumes_Å3": {"Na": 10.3, "Sn": 17.0, "S": 34.3}}, "structure": {"cell": {"a": 11.438, "b": 7.233, "c": 17.814, "beta": 95.24}, "sites": [["Na", "8f", 0.1436, 0.1217, 0.1624], ["Na", "8f", 0.22, 0.1511, 0.3714], ["Sn", "4e", 0, 0.5885, 0.25], ["Sn", "8f", 0.1018, 0.332, 0.9679], ["S", "8f", 0.0261, 0.1737, 0.8503], ["S", "8f", 0.0165, 0.3488, 0.4266], ["S", "8f", 0.1805, 0.4292, 0.2524], ["S", "8f", 0.2044, 0.0267, 0.0164]], "relaxed_in": "r²SCAN", "starting_structure": "a calculated one from the Materials Project"}, "ground_state": {"method": "r²SCAN", "program": "our DFT code", "energy_above_hull_meV_per_atom": 28, "magnetic_order": "none"}, "run_times": {"this_property": ["Our DFT code, r²SCAN single point with Bader charges (30 atoms, 64 k-points): 18 s on 16 vCPUs (AMD EPYC)."]}}